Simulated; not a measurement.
{"formula": "C10H10Br2HgN6O2", "space_group": "P-1", "property": "Bader charges", "method": {"name": "r²SCAN+rVV10, with Bader's analysis of the density", "program": "our DFT code", "known_error": "In our tests on over 100 crystals, our DFT code's and VASP's mean charges of an element differed by 0.01 e in the median, and by about 0.3 e at most, in perchlorates, where our DFT code's match a calculation with all the electrons."}, "notes": ["Sites are numbered by element in the order of the structure's list, and are given only where an element's atoms differ by 0.05 e or more.", "A Bader charge is not an oxidation state: in a salt it's usually smaller, and in an alloy it also counts how the atoms share the space.", "Our own script averages the atoms' charges, and gives any maximum of the density on a bond between two like atoms of a non-metal or metalloid to those atoms.", "The values leave out spin–orbit coupling.", "The remaining notes are on the crystal's structure and ground state.", "The gap in r²SCAN+rVV10 is typically 20 to 30% too narrow, by our tests."], "values": {"mean_charges_e": {"Hg": 0.8, "C": 0.77, "O": -1.25, "N": -1.3, "H": 0.27, "Br": -0.44}, "charges_of_unlike_sites_e": {"C1": 0.56, "C2": 0.55, "C3": 0.57, "C4": 0.56, "C5": 1.58, "N1": -1.28, "N2": -1.28, "N3": -1.34, "H1": 0.11, "H2": 0.12, "H3": 0.48, "H4": 0.14, "H5": 0.52}, "mean_basin_volumes_Å3": {"Hg": 21.2, "C": 8.5, "O": 17.7, "N": 15.4, "H": 4.7, "Br": 34.6}}, "structure": {"cell": {"a": 3.863, "b": 6.404, "c": 14.736, "alpha": 102.13, "beta": 93.23, "gamma": 98.31}, "sites": [["Hg", "1a", 0, 0, 0], ["C", "2i", 0.1064, 0.4814, 0.7077], ["C", "2i", 0.1039, 0.5785, 0.8016], ["C", "2i", 0.1227, 0.1423, 0.2395], ["C", "2i", 0.1258, 0.2416, 0.3331], ["C", "2i", 0.2785, 0.1362, 0.4042], ["O", "2i", 0.409, 0.9701, 0.3769], ["N", "2i", 0.0094, 0.2327, 0.1725], ["N", "2i", 0.0078, 0.4291, 0.3599], ["N", "2i", 0.2727, 0.2306, 0.4932], ["H", "2i", 0.2022, 0.3285, 0.6874], ["H", "2i", 0.1954, 0.5049, 0.8565], ["H", "2i", 0.1575, 0.3635, 0.5128], ["H", "2i", 0.2169, -0.0108, 0.2189], ["H", "2i", 0.3842, 0.1629, 0.5426], ["Br", "2i", 0.3769, 0.749, 0.0586]], "relaxed_in": "r²SCAN+rVV10", "starting_structure": "a measured one from the Crystallography Open Database"}, "ground_state": {"method": "r²SCAN+rVV10", "program": "our DFT code", "energy_above_hull_meV_per_atom": 210, "magnetic_order": "none"}, "notes_on_the_results": {"notes": ["The remaining notes are on the crystal's structure and ground state.", "Its volume ends 7% smaller than in the measured structure from which it began. The calculation leaves out thermal and zero-point expansion."]}, "run_times": {"this_property": ["Our DFT code, r²SCAN+rVV10 single point with Bader charges (31 atoms, 120 k-points): 21 s on 16 vCPUs (AMD EPYC)."]}}